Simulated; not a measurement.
{"formula": "Li8Sb2S", "space_group": "Immm", "property": "spin–orbit splittings at the band edges", "method": {"name": "r²SCAN with spin–orbit coupling", "program": "dft", "known_error": "In our tests on 11 semiconductors with no atom heavier than tellurium, r²SCAN's split-off energies were typically 5% under the measured ones (in Carrier and Wei, arXiv:cond-mat/0403409), while its gaps are usually too narrow, and its spin splittings have had only one test against measurement (Sakano et al., arXiv:1205.3005)."}, "notes": ["The bands, and so the gap, were made self-consistent with spin–orbit coupling, with no atom moved.", "The crystal has an inversion, which with time reversal keeps every level twofold, so no band's spins are split.", "Coordinates of k are in the reciprocal axes of the conventional cell."], "caution": "The crystal's structure or ground state is in some doubt; see the notes after the results.", "structure": {"cell": {"a": 4.619, "b": 5.983, "c": 14.077}, "sites": [["Li", "4g", 0, 0.2463, 0], ["Li", "4i", 0, 0, 0.2082], ["Li", "8l", 0, 0.2527, 0.3651], ["Sb", "4j", 0.5, 0, 0.3285], ["S", "2b", 0, 0.5, 0.5]], "relaxed_in": "r²SCAN", "starting_structure": "a calculated one from the Alexandria database"}, "values": {"r²SCAN_gap_without_the_coupling_eV": 1.04, "r²SCAN_gap_with_the_coupling_eV": 0.97, "valence_top_at": "Γ", "conduction_bottom_at": "zone-boundary point k = (0, 0, 1)", "valence_spin_splitting_meV": 0, "valence_spin_splitting_coefficient_α_eV_Å": 0, "conduction_spin_splitting_meV": 0, "conduction_spin_splitting_coefficient_α_eV_Å": 0}, "ground_state": {"method": "r²SCAN", "program": "dft", "energy_above_hull_meV_per_atom": 51, "magnetic_order": "none"}, "notes_on_the_results": {"notes": ["Without the coupling, neither edge is a threefold level that lies clear of the other bands, so no split-off energy is given.", "The remaining notes are on the crystal's structure and ground state.", "Learned potentials relaxed some other structures of this formula and put them higher, and DFT didn't calculate them, so one may still be lower.", "Without spin–orbit coupling, a narrow gap in r²SCAN of a compound of Sb, Te, Hg or Tl can be too wide as well as too narrow."]}, "run_times": {"this_property": ["r²SCAN+SOC single point with band energies (11 atoms, 48 k-points, with a search for the band edges over many further k-points): 13 s on 16 vCPUs (Intel Xeon)."]}}